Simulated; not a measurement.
{"formula": "CsGd2CuSeS3", "space_group": "Cmcm", "property": "band gap", "method": {"name": "HSE06, without phonons or spin–orbit coupling", "program": "dft", "known_error": "In our tests on 80 compounds of Cu or Ag, HSE06 missed the measured gap by 0.35 eV on average, and was usually too narrow."}, "notes": ["HSE06 with spin–orbit coupling isn't set up here for magnets.", "Coordinates of k are in the reciprocal axes of the conventional cell.", "The remaining notes are on the crystal's structure and ground state.", "r²SCAN+rVV10 can choose the wrong magnetic order, or give one to a crystal that really has none."], "structure": {"cell": {"a": 4.064, "b": 14.26, "c": 13.893}, "sites": [["Cs", "4c", 0, 0.1014, 0.25], ["Gd", "8f", 0, 0.3608, 0.0624], ["Cu", "4c", 0, 0.829, 0.25], ["Se", "4a", 0, 0, 0], ["S", "4c", 0, 0.4129, 0.25], ["S", "8f", 0, 0.2588, 0.6084]], "relaxed_in": "r²SCAN+rVV10", "starting_structure": "a calculated one from the Open Quantum Materials Database"}, "values": {"band_gap_eV": 2.06, "gap_type": "indirect", "valence_top_at": "zone-boundary point k = (0, 1, 0.5)", "conduction_bottom_at": "zone-boundary point k = (0, 1, 0)", "least_direct_gap_eV": 2.11, "least_direct_gap_at": "zone-boundary point k = (0, 1, 0)", "band_gap_with_spin_orbit_eV": null}, "ground_state": {"method": "r²SCAN+rVV10", "program": "dft", "energy_above_hull_meV_per_atom": 0, "band_gap_eV": 1.33, "magnetic_order": "antiferromagnetic"}, "notes_on_the_results": {"notes": ["At their nearest, the two edges' k-points lie 0.23 Å⁻¹ apart."]}, "run_times": {"this_property": ["HSE06 single point with band energies (16 atoms, 24 k-points, bands at 3 k-points, spin-polarised): 2.1 min on 16 vCPUs (Intel Xeon)."]}}